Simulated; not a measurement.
{"formula": "Y3Mg", "space_group": "Immm", "property": "optical response and colour of a metal", "method": {"name": "r²SCAN", "program": "dft", "known_error": "In our tests on 21 metals, its reflectance near 633 nm missed the measured one by 4 percentage points in the median, but by 19 to 28 in copper, TiN and AuAl₂, and in an earlier test by 38 in VN."}, "notes": ["The spectrum is that of independent particles, without local fields or spin–orbit coupling. The free electrons' damping isn't calculated, but taken as 0.1 eV. The transitions between bands are smeared by 0.1 eV, and their lifetimes, which would smooth peaks and dips, are left out.", "A reflectance is a flat surface's at normal incidence, and the colour is that of its mirror reflection in daylight. They and ε are means over polarisations. The film is free-standing and has that mean ε, and the sunlight is AM1.5G. The sphere is far smaller than the wavelength, and a value for a range is a mean over photon energy.", "The lowest plasmon is taken as the first energy at which ε₁ rises through zero with an ε₂ under 2, or under 5 if that zero is sharp. The strongest peak of energy loss can lie far higher. Over 8 eV ε₁ often grazes zero, so the plasmon can be many eV wide, and another zero could have counted. Its energy hasn't been tested against measurement."], "values": {"unscreened_plasma_energy_of_free_electrons_eV": 2.67, "least_unscreened_plasma_energy_over_polarisations_eV": 2.34, "polarisation_of_plasmon_and_onset": "along a", "lowest_plasmon_eV": 11.73, "interband_onset_eV": null, "reflectance_percent": {"450 nm": 57, "550 nm": 58, "633 nm": 56, "650 nm": 55}, "permittivity_at_633_nm": {"ε1": -1.4, "ε2": 22}, "interband_ε2": {"0.5 eV": 55, "0.75 eV": 36, "1 eV": 28, "1.25 eV": 17, "1.5 eV": 16, "2 eV": 21, "3 eV": 7.8, "5 eV": 4.2}, "plasmonic_quality_−ε1/ε2_at_633_nm": 0.06, "colour_CIELAB": {"L*": 80, "a*": -1, "b*": 0, "C*": 1}, "sunlight_absorbed_by_an_opaque_piece_percent": 43, "daylight_through_a_10_nm_film_percent": 24, "width_of_hyperbolic_range_eV": 0.0, "absorption_of_a_small_sphere_in_water_um2_per_um3": {"400 to 700 nm": 21, "700 to 1350 nm": 7.1}, "mean_interband_ε2_from_800_to_2500_nm": 28}, "structure": {"cell": {"a": 3.884, "b": 5.445, "c": 11.543}, "sites": [["Y", "2a", 0, 0, 0], ["Y", "4j", 0.5, 0, 0.2754], ["Mg", "2c", 0.5, 0.5, 0]], "relaxed_in": "r²SCAN", "starting_structure": "a calculated one from the Alexandria database"}, "ground_state": {"method": "r²SCAN", "program": "dft", "energy_above_hull_meV_per_atom": 34, "magnetic_order": "none"}, "notes_on_the_results": {"notes": ["The free electrons' plasma energy is 2.67 eV (2.9 along a, 2.3 along b and 2.8 along c). The plasmon is given for light polarised along a, where the crystal conducts best. That polarisation's ε₁ first rises through zero at 1.24 eV, but with an ε₂ of 17 that is too damped to count as a plasmon. The lowest zero that is sharp, or has little loss, is the plasmon at 11.73 eV.", "Up to 8 eV, the mean ε₂ of the transitions between bands has local peaks of 22 at 1.9 eV and 4.3 at 6.2 eV. For light polarised along a, the ε₂ of the transitions between bands is already over 1 at 0.3 eV, the lowest energy that is looked at, so no onset is given. A clear window, in which it stays under 1 just above the plasmon, is looked for only where the plasmon lies under 5 eV.", "At 633 nm, by axis, ε is −2.0 + 20i along a, −2.6 + 27i along b and 0.35 + 18i along c. Depending on the polarisation, it reflects 56% along a, 60% along b and 52% along c, a contrast of 8 points.", "The absorption of a small sphere of it in water has no strong, clear peak between 0.5 and 5 eV, but rises to 107 μm² per μm³ by 5 eV. The sphere's plasmon needs ε₁ near −3.5 and a small ε₂.", "From 5.84 eV to 6.30 eV, ε₁ is negative for one polarisation and positive for another, and that is the widest of several such stretches. But to count as hyperbolic it has to be larger in size than ε₂ in both, and no such range is 0.05 eV wide. Within that stretch it comes nearest at 6.08 eV, where ε is −1.6 + 4.5i along a, −0.09 + 3.3i along b and 0.72 + 3.8i along c."]}, "run_times": {"this_property": ["r²SCAN single point with independent-particle optics (4 atoms, 480 k-points, 240-point k-mesh for the optics, 72 bands, k·p interpolation between the k-points): 30 s on 4 vCPUs (AMD EPYC)."]}}